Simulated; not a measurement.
{"formula": "Gd2BiO2", "space_group": "I4/mmm", "property": "band gap", "method": {"name": "HSE06, without phonons or spin–orbit coupling", "program": "dft", "known_error": "In our tests HSE06 left no gap in two magnets that are measured to have one of about 1 eV or more."}, "notes": ["The calculation keeps the crystal's symmetry, so it could miss a gap that needs orbitals or charges to order, or atoms to pair.", "The remaining notes are on the crystal's structure and ground state.", "Without a U, r²SCAN can turn an insulating oxide or halide with moments into a metal.", "r²SCAN can choose the wrong magnetic order in a metal."], "structure": {"cell": {"a": 3.909, "c": 13.64}, "sites": [["Gd", "4e", 0, 0, 0.3335], ["Bi", "2a", 0, 0, 0], ["O", "4d", 0, 0.5, 0.25]], "relaxed_in": "r²SCAN", "starting_structure": "a calculated one from the Materials Project"}, "values": {"band_gap_eV": 0.0}, "ground_state": {"method": "r²SCAN", "program": "dft", "energy_above_hull_meV_per_atom": 0, "band_gap_eV": 0.0, "band_gap_with_spin_orbit_eV": 0.0, "magnetic_order": "antiferromagnetic"}, "run_times": {"this_property": ["HSE06 single point with band energies, 2 runs (10 atoms, 90 k-points, bands at 5 k-points, spin-polarised): 3.0 to 3.1 min each on 16 vCPUs (AMD EPYC).", "PBEsol+U single point, 2 runs (10 atoms, 3×3×3 k-mesh, spin-polarised): 6 to 7 s each on 4 vCPUs (AMD EPYC).", "PBEsol+U search for the lowest filling of the orbitals (10 atoms, 3×3×3 k-mesh, spin-polarised, light settings): 15 s on 4 vCPUs (AMD EPYC).", "Together these used 1.7 vCPU-hours."]}}